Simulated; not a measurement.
{"formula": "SiS2", "space_group": "I-42d", "property": "point defect", "of": {"defect": "S vacancy"}, "method": {"name": "r²SCAN supercell at one k-point, searched from several starting structures in PBEsol, corrected for its size, and set against HSE06's band edges", "program": "VASP 6.6.1, with our DFT code for the band edges and the permittivity, and pydefect 0.10.1 for the correction", "known_error": "Seven anion vacancies' levels were 0.6 eV from measured ones on average; formation energies were 0.5 eV off for Schottky and Frenkel pairs, nearly all in halides, and a like calculation of neutral oxygen vacancies was 0.8 eV off."}, "notes": ["Charges from +2 to −2 were calculated, in a supercell of 48 atoms whose images lie 11.1 Å apart. There, at one mean-value k-point, away from Γ, VASP relaxed 14 defect structures with PBEsol, and then, with r²SCAN, the best at each charge that the defect held. A relaxation stops, often at its first step in the second functional, once it is predicted to gain under 4 meV more in the first or 8 meV in the second, and that gain is counted. One that runs out of steps may have up to 50 meV left. The size correction (after Kumagai and Oba) uses a static permittivity of 6.7 to 7.7 by axis.", "The remaining notes are on the crystal's structure and ground state.", "The measured crystal that matches it was made under high pressure, and may be only metastable at normal pressure.", "A real form can lie above another if it is made at high pressure or temperature. DFT can also misrank two forms, as r²SCAN puts rutile above anatase, and hcp Co above bcc.", "The gap in r²SCAN is typically 20 to 30% too narrow, by our tests."], "caution": "Some of these results are doubtful; see the notes after them.", "structure": {"cell": {"a": 5.553, "c": 8.7}, "sites": [["Si", "4a", 0, 0, 0], ["S", "8d", 0.2177, 0.25, 0.125]], "relaxed_in": "r²SCAN", "starting_structure": "a measured one from the Crystallography Open Database"}, "values": {"host_band_gap_eV": 4.2, "stable_charges": [2, 0, -1, -2], "transition_levels": [{"charges": "+2/0", "above_valence_band_eV": 1.17, "below_conduction_band_eV": 3.04}, {"charges": "0/-1", "above_valence_band_eV": 3.37, "below_conduction_band_eV": 0.83}, {"charges": "-1/-2", "above_valence_band_eV": 3.75, "below_conduction_band_eV": 0.46}], "formation_energy_with_fermi_level_at_valence_band_top_eV": {"+2": -0.92, "+1": 1.03, "0": 1.41, "-1": 4.78, "-2": 8.53}, "formation_energy_with_fermi_level_in_mid_gap_eV": 1.41, "growth_for_these_energies": {"favours_the_defect": "most", "chemical_potentials_from_elements_at_0_K_eV": {"S": -1.11}, "in_equilibrium_with": ["elemental Si"]}, "opposite_growth": {"chemical_potentials_from_elements_at_0_K_eV": {"S": 0.0}, "in_equilibrium_with": ["elemental S"], "adds_to_formation_energy_eV": 1.11}, "unpaired_electrons": {"+2": 0, "0": 0, "-1": 1, "-2": 0}, "capture_of_a_carrier": {"charge_before": -1, "captures": "hole", "zero_phonon_line_eV": 3.37, "relaxation_energy_eV": 0.76, "mean_phonon_energy_meV": 31, "huang_rhys_factor": 24.5, "classical_barrier_to_nonradiative_capture_eV": 2.26, "emission_peak_if_radiative_eV": 2.62, "emission_width_at_300_K_eV": 0.49}}, "ground_state": {"method": "r²SCAN", "program": "our DFT code", "energy_above_hull_meV_per_atom": 22, "magnetic_order": "none"}, "notes_on_the_results": {"notes": ["Aligned by the mean electrostatic potential, HSE06's valence-band top lies 0.46 eV below r²SCAN's, and its conduction-band bottom 0.19 eV above r²SCAN's, whose gap is 3.56 eV with the supercell's settings. Unless it is said below, a deep level stays put while those edges move, so its depth changes by that edge's shift.", "The level (+2/0) takes more than one electron at once (negative U), and there the charge +1 lies 0.79 eV higher.", "At a charge of +2, one Si atom nearby moves 1.3 Å away from the site, and then has 4 S at 2.10 to 2.42 Å, while one other Si atom moves 1.3 Å away from the site. At a charge of 0, its 2 nearest Si (at first 2.14 Å away) move about 0.3 Å inwards. At a charge of −1, with one unpaired electron and 68% of the atoms' spin on two Si and one S, its 2 nearest Si (at first 2.14 Å away) move about 0.25 Å inwards. At a charge of −2, its 2 nearest Si (at first 2.14 Å away) move about 0.25 Å inwards.", "At a charge of −1 the defect can capture a hole from the valence-band top, which frees 3.37 eV. The atoms then move, by 5.7 amu^½ Å in mass-weighted distance, and give 0.76 eV to phonons, so the emission peaks at 2.62 eV. Of that relaxation, 0.12 eV is the correction for the cell's size, mostly for the ions' polarisation beyond it. The motion and its forces are only those within the cell. By the forces that set off that motion, the phonons' mean energy is 31 meV, and so the Huang–Rhys factor is 25. That makes the band 0.36 eV wide at half its height in the cold, and 0.49 eV at 300 K. The two states' parabolas cross 2.3 eV up, which is the classical barrier to capture without light. Any error in HSE06's gap passes into these energies. Stiff modes rule the phonons' mean energy, so the Huang–Rhys factor is a lower bound. In our tests in GaN, this method's emission peaks were 0.15 to 0.9 eV too low.", "With the Fermi level less than 0.46 eV above the valence-band top its energy is below zero, so it would form until it had pushed the Fermi level back.", "Only the nearest neighbours are listed, so longer bonds may be left out. HSE06 often makes so wide a gap too narrow, by a few tenths of an eV or, in the widest, by over 2 eV, so levels may lie further from one edge or both than is given, and one just inside the true gap may be missed. The edges' error also passes into the formation energies of charged states, and of those with a shallow or localised carrier.", "The remaining notes are on the crystal's structure and ground state.", "The crystal lies 22 meV per atom above another structure of this formula, one built by analogy with a form of GeS₂, in space group P2_1/c, whose strongest bonds, judged by their lengths, form layers."]}, "run_times": {"this_property": ["Our DFT code, r²SCAN single point (6 atoms, 75 k-points): 5 s on 4 vCPUs (AMD EPYC).", "Our DFT code, HSE06 single point with band energies (6 atoms, 75 k-points, bands at 2 k-points): 17 s on 16 vCPUs (AMD EPYC).", "Our DFT code, r²SCAN single point with band energies (6 atoms, 128 k-points, bands at 4 k-points): 5 s on 4 vCPUs (AMD EPYC).", "Our DFT code, r²SCAN DFPT Γ-point phonons, permittivity and Born charges with their ground state (6 atoms, 75 k-points, further k-points of its own for the field's response): 19 s on 4 vCPUs (AMD EPYC).", "pydefect, finite-size charge corrections, 15 runs: 2 to 3 s each on 4 vCPUs (AMD EPYC), summing to 42 s.", "Its runs, timed or not, include those on the perfect crystal, and any on an element, but not those behind its hull of competing phases."]}}